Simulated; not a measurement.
{"formula": "Ba3Sn2", "space_group": "P4_32_12", "property": "Pockels effect", "method": {"name": "r²SCAN perturbation theory for χ⁽²⁾, the Raman tensors, the Born charges and the vibrations at Γ, in a clamped cell at 0 K and at low optical frequency", "program": "The DFT code, with our own scripts for combining those by Veithen, Gonze and Ghosez's formula", "known_error": "In our tests on three crystals whose gaps in r²SCAN are under 1.5 eV, CdSe's r was 0.9 times the measured one, GaAs's 1.4 times, and CuCl's had the wrong sign."}, "notes": ["r is in Voigt's notation, with x, y and z along a, b and c. Symmetry gives the entries that aren't listed, and all change sign in the inverted crystal.", "Each largest value is over all polarisations of the light and directions of the field. The field's sense, which isn't given, is the one that makes r positive, and its parts' signs follow that.", "A field E changes the refractive index n by −n³rE/2.", "The values leave out spin–orbit coupling."], "structure": {"cell": {"a": 6.68, "c": 18.021}, "sites": [["Ba", "4a", 0.1765, 0.1765, 0], ["Ba", "8b", 0.0834, 0.3411, 0.386], ["Sn", "8b", 0.0851, 0.1723, 0.7974]], "relaxed_in": "r²SCAN", "starting_structure": "a calculated one from the Materials Project"}, "values": {"largest_r_pm_per_V": 0.73, "largest_n3r_pm_per_V": 59.3, "largest_n3r_over_the_permittivity_along_the_field_pm_per_V": 2.11, "of_the_largest_r": {"light_polarised": "at θ = 45° from z, at any φ", "field": "at θ = 90° from z and at the light's φ plus 90°", "electrons_part_pm_per_V": 0.0, "ions_part_pm_per_V": 0.73, "clamped_permittivity_along_the_field": 28.1, "vibrations_that_give_most": [{"frequency_cm-1": 77, "part_pm_per_V": 0.51, "kinetic_energy": "55% on Sn and 45% on Ba"}, {"frequency_cm-1": 51, "part_pm_per_V": -0.23, "kinetic_energy": "84% on Ba and 16% on Sn"}, {"frequency_cm-1": 108, "part_pm_per_V": 0.19, "kinetic_energy": "55% on Ba and 45% on Sn"}]}, "r_pm_per_V": {"r41": -0.73}, "electrons_parts_pm_per_V": {"r41": 0.0}, "ions_parts_pm_per_V": {"r41": -0.73}, "refractive_indices_for_light_polarised": {"across c": 4.347, "along c": 4.308}}, "ground_state": {"method": "r²SCAN", "program": "dft", "energy_above_hull_meV_per_atom": 0, "magnetic_order": "none"}, "notes_on_the_results": {"notes": ["The electrons' response keeps r²SCAN's own gap, which is about 0.7 eV on its k-mesh, though a mesh can miss the band edges. The cell is clamped, as above its acoustic resonances, so the part that a piezoelectric strain adds is left out.", "The product n³r is largest for about the same light and field as r.", "The ratio of n³r to the clamped permittivity along the field is largest for about the same light and field as r.", "The remaining notes are on the crystal's structure and ground state.", "At its size, the gap in r²SCAN is typically 20 to 40% too narrow, by our tests, and can be under half the real one."]}, "run_times": {"this_property": ["r²SCAN DFPT Raman tensors and χ⁽²⁾ with their ground state (20 atoms, 32 k-points, 147-point k-mesh for the density and further k-points of its own for the field's response): 26 min on 16 vCPUs (Intel Xeon).", "r²SCAN DFPT Γ-point phonons, permittivity and Born charges with their ground state (20 atoms, 50 k-points, further k-points of its own for the field's response): 5.9 min on 16 vCPUs (AMD EPYC).", "Together these used 8.5 vCPU-hours."]}}